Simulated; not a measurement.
{"formula": "BaCa2PtO5", "space_group": "Immm", "property": "large polarons", "method": {"name": "r²SCAN, by Fröhlich's model and Feynman's solution of it, from the band masses, the Born charges and the vibrations at Γ", "program": "dft", "known_error": "In our tests on six simple semiconductors and halides, the electrons' coupling lay within 20% of the value that follows from measurements in five (listed by Devreese, arXiv:cond-mat/0004497) and was half of it in CuCl (whose measured phonon we took from memory), and holes, edges of d or f bands and compounds of Pb, Bi or Po weren't tested."}, "notes": ["Spin–orbit coupling is left out. Where an edge is made of the levels of Pt, other than s levels, it can change that carrier's mass severalfold, and the other values change with the mass.", "Masses are in electron masses, at the polar phonons' energy from each band edge, and α is the Fröhlich coupling. The model leaves out short-range forces, which can trap a carrier whatever its α.", "Here k is in the reciprocal vectors of the cell that is given."], "caution": "Some of these results are doubtful; see the notes after them.", "structure": {"cell": {"a": 3.919, "b": 5.79, "c": 11.159}, "sites": [["Ba", "2a", 0, 0, 0], ["Ca", "4j", 0.5, 0, 0.2876], ["Pt", "2c", 0.5, 0.5, 0], ["O", "2d", 0.5, 0, 0.5], ["O", "8l", 0, 0.2346, 0.3639]], "relaxed_in": "r²SCAN", "starting_structure": "a calculated one from the Alexandria database"}, "values": {"electron_frohlich_coupling": null, "electron_polaron_binding_meV": null, "electron_polaron_mass_m_e": null, "hole_frohlich_coupling": null, "hole_polaron_binding_meV": null, "hole_polaron_mass_m_e": null, "mean_longitudinal_polar_phonon_meV": null}, "ground_state": {"method": "r²SCAN", "program": "dft", "energy_above_hull_meV_per_atom": 33, "magnetic_order": "none"}, "notes_on_the_results": {"notes": ["A vibration at Γ is imaginary, at 272i cm⁻¹, so the crystal would distort. That vibration's kinetic energy is 94% O.", "ε∞ is 4.81. What follows is for the undistorted crystal, and leaves out any vibration that stays imaginary with the long wave's own field. By the others, 1/ε∞ − 1/ε₀, as a mean over directions, is 0.147. The longitudinal polar modes that screen most lie between 18 and 97 meV. One mean stands for them only roughly. Of all this, only ε∞ counts as a value.", "Electrons, at Γ: the conductivity mass is 0.32, and α uses ⟨√m⟩² = 0.59. Summed over the polar modes, α is 1.94, and with a mean phonon of 50 meV the length √(ħ/2mω) is 11.4 Å. The polaron is bound by 99.6 meV, and its mass is 0.65. With the band's anisotropy, the coupling is taken to add to the polaron's mass as α = 3.26 would in a round band. By direction and band, the masses run from about 0.12 to 2.5 or more, so one mass stands for them only roughly. None of these numbers for the electrons counts as a value, since the crystal would distort.", "Holes, at the zone-boundary point k = (0.5, 0, 0.5): the conductivity mass is 1.5, and α uses ⟨√m⟩² = 2.2. Summed over the polar modes, α is 3.74, and with a mean phonon of 50 meV the length √(ħ/2mω) is 5.8 Å. The polaron is bound by 199 meV, and its mass is 8.8. With the band's anisotropy, the coupling is taken to add to the polaron's mass as α = 5.80 would in a round band. By direction and band, the masses run from about 0.64 to 33 or more, so one mass stands for them only roughly. The polaron's mass is unsure, since at so strong a coupling it rises steeply with any error in α, and the carrier may trap itself. None of these numbers for the holes counts as a value, since the crystal would distort.", "With so narrow a calculated gap, ε∞ and a light band's mass can be far off, and the polarons' values with them.", "The remaining notes are on the crystal's structure and ground state.", "In r²SCAN, a gap as narrow as this crystal's is often half the real one, or less."]}, "run_times": {"this_property": ["r²SCAN DFPT Γ-point phonons, permittivity and Born charges with their ground state (9 atoms, 192 k-points, 768-point k-mesh for the density and further k-points of its own for the field's response): 73 s on 16 vCPUs (Intel Xeon).", "r²SCAN single point with band energies, 6 runs (9 atoms, 192 k-points): from 13 s (bands at 12 k-points) to 27 s (bands at 105 k-points) on 4 vCPUs (Intel Xeon), summing to 1.7 min.", "Together these used 26 vCPU-minutes."]}}